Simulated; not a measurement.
{"formula": "Ba6AuN", "space_group": "P-31m", "property": "relaxed structure and formation energy", "method": {"name": "r²SCAN+rVV10", "program": "dft", "known_error": "On crystals of molecules or chains in our tests, it missed measured formation enthalpies by 0.07 eV per atom and volumes by 3% on average. Its competing phases and elements may have used any of our builds. Put on one zero, their energies agreed within 0.13 meV per atom in nine of ten, but about one magnetic run in fifty ended in another state."}, "notes": ["A learned potential took the relaxation's first steps, and DFT finished it. No distortion of lower symmetry was looked for, except any that an order of spins or orbitals brings, so the crystal may be unstable against one.", "The values with spin–orbit coupling rest on a further run, with no atom moved and the spins started along c. All the others leave it out.", "The hull is built from a list of measured and predicted phases of these elements, in the same method. Most of those were relaxed by a learned potential and then loosely by DFT, which in a few left the potential's cell as it was.", "In our tests the cohesive energies of 22 transition metals missed by 0.4 eV per atom on average, and a compound carries its elements' errors in proportion.", "The states at the Fermi level are averaged over about 0.1 eV.", "The formation energy is relative to bcc Ba, fcc Au and N₂ molecules.", "Our list of phases has no other structure of this formula, so none was compared.", "r²SCAN+rVV10 can give a metal moments that are too large, or that the real one lacks, and can choose the wrong order."], "caution": "Some of these results are doubtful; see the notes after them.", "structure": {"cell": {"a": 7.754, "c": 7.679}, "sites": [["Ba", "6k", 0.2921, 0, 0.2881], ["Au", "1a", 0, 0, 0], ["N", "1b", 0, 0, 0.5]], "relaxed_in": "r²SCAN+rVV10", "before_relaxation": {"source": "a calculated one from the Alexandria database", "space_group": "P-31m", "cell": {"a": 7.828, "c": 7.81}, "sites": [["Ba", "6k", 0.2933, 0, 0.2862], ["Au", "1a", 0, 0, 0], ["N", "1b", 0, 0, 0.5]]}}, "values": {"formation_energy_eV_per_atom": -0.357, "energy_above_hull_meV_per_atom": 81, "cohesive_energy_eV_per_atom": 3.1, "band_gap_eV": 0.0, "states_at_fermi_level_per_eV_per_atom": 1.04, "unenhanced_sommerfeld_coefficient_mJ_per_K2_per_mol_of_atoms": 2.44, "density_g_per_cm3": 4.3, "volume_Å3_per_atom": 49.98, "magnetic_order": "ferromagnetic", "kind_of_order_is_decided_in_this_method": false, "net_moment_μB_per_formula_unit": 1.57, "formation_energy_with_spin_orbit_eV_per_atom": -0.357, "band_gap_with_spin_orbit_eV": 0.0, "states_at_fermi_level_with_spin_orbit_per_eV_per_atom": 0.99, "dimensions_of_bonding": 1, "is_polar": false, "nearest_neighbours_Å": {"Ba–N": 2.79, "Ba–Au": 3.17}, "neighbours": {"Ba": "1 N at 2.79 Å and 1 Au at 3.17 Å (N–Ba–Au 80°)", "Au": "6 Ba at 3.17 Å [octahedron, angles 77 to 103°]", "N": "6 Ba at 2.79 Å [NBa₆ octahedron]"}, "shortest_distances_of_other_pairs_Å": {"Ba–Ba": 3.92}, "lowest_mixture_of_other_formulas": [{"formula": "Ba2N", "space_group": "R-3m", "share_of_atoms": 0.375, "formation_energy_eV_per_atom": -0.637, "structure_is_from": "the Materials Project"}, {"formula": "Ba3Au", "space_group": "P6_322", "share_of_atoms": 0.333, "formation_energy_eV_per_atom": -0.397, "structure_is_from": "our own calculations"}, {"formula": "Ba6Au", "space_group": "Pnma", "share_of_atoms": 0.292, "formation_energy_eV_per_atom": -0.232, "structure_is_from": "Alexandria"}], "energy_above_that_mixture_meV_per_atom": 81}, "notes_on_the_results": {"notes": ["A rougher run with slight opposed spins ended close enough in energy to parallel spins that those may not be the lowest, so the kind of order isn't decided.", "In a separate calculation of its elastic constants at 0 K, a strain lowered the structure's energy, so it came out mechanically unstable. These values are for it undistorted.", "The strongest bonds, judged by their lengths, form chains, and the shortest contact between those is Ba–Ba at 4.58 Å.", "The Ba–Ba contact of 4.58 Å isn't counted as a bond, but is at most 5% longer than the bonds in Ba metal, so the crystal's bonding may well be three-dimensional after all."]}, "run_times": {"relaxation_and_ground_state": ["The learned potential PET-MAD, first guess at the structure, which DFT may not use (8 atoms): 13 s on 4 vCPUs (AMD EPYC).", "r²SCAN+rVV10 single point, 5 runs (8 atoms): from 14 s (96 k-points, light settings) to 39 s (3×3×3 k-mesh, spin-polarised) on 4 vCPUs, summing to 2.0 min.", "r²SCAN+rVV10 single point, 3 runs (16 atoms, 48 k-points, spin-polarised, light settings): 8 to 29 s each on 16 vCPUs, summing to 52 s.", "r²SCAN+rVV10 relaxation, 4 runs (8 atoms): from 13 s (5×5×5 k-mesh, spin-polarised, 5 steps) to 63 s (7×7×7 k-mesh, spin-polarised, 4 steps) on 16 vCPUs, summing to 2.1 min.", "r²SCAN+rVV10 single point with band energies (8 atoms, 7×7×7 k-mesh, bands at 106 k-points, spin-polarised): 18 s on 16 vCPUs (AMD EPYC).", "r²SCAN+rVV10 single point with density of states (8 atoms, 4×4×4 k-mesh, 8×8×8 k-mesh for the density of states, spin-polarised): 32 s on 16 vCPUs (Intel Xeon).", "r²SCAN+rVV10+SOC single point with density of states (8 atoms, 4×4×4 k-mesh, 8×8×8 k-mesh for the density of states): 3.0 min on 16 vCPUs (Intel Xeon).", "Together these used 2.0 vCPU-hours."]}}